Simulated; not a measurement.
{"formula": "HfNbSi", "space_group": "Pnma", "property": "orbital make-up of the electronic states", "method": {"name": "r²SCAN, with Löwdin's projections of the states", "program": "our DFT code", "known_error": "In our tests on 61 crystals, our DFT code and VASP agreed within 0.05 eV on a centre and 1 point on a share nine times in ten, but another choice of orbitals often changes a share by 10 to 60% of itself, and typically moves a centre by 0.1 eV, or by 0.3 for an early metal's d and 0.7 for a metal's p."}, "notes": ["Our DFT code projects the states on free atoms' orbitals, made orthogonal by Löwdin's method, and our own script averages over energy, so counts and shares are approximate.", "A shell's centre is the mean energy of the middle 80% of its filled states, over all its element's atoms, and its marks are the means around their 10% and 90% points. Its count includes its share of the bonds, so a formally empty shell has one too.", "Energies are from the Fermi level, and states are counted down to −17 eV. A shell may have gaps between its marks, so its centre is a mean and needn't be a level. Weight in a distant band can pull a mark far out, and the centre too.", "Densities of states are of both spins, and are converged to about 5%, except beside narrow peaks and in dips. Those at the Fermi level are averaged over about 0.1 eV, so beside a steep edge they take in its tail.", "The rest of the states lies in shells that aren't named, such as most elements' outer s, or in no orbital, as between the atoms. Most metals' empty p shells aren't projected on, so their neighbours' counts and shares take in part of that weight.", "These states are calculated without spin–orbit coupling, which would split Hf 5d."], "structure": {"cell": {"a": 6.965, "b": 3.606, "c": 8.429}, "sites": [["Hf", "4c", 0.0455, 0.25, 0.1658], ["Nb", "4c", 0.1317, 0.25, 0.5592], ["Si", "4c", 0.2513, 0.25, 0.8598]], "relaxed_in": "r²SCAN", "starting_structure": "a calculated one from the Open Quantum Materials Database"}, "values": {"filled_shells": {"Hf 5d": {"electrons_per_atom": 3.0, "centre_eV": -1.89, "lower_mark_eV": -5.8, "upper_mark_eV": -0.5}, "Nb 4d": {"electrons_per_atom": 4.4, "centre_eV": -1.83, "lower_mark_eV": -5.0, "upper_mark_eV": -0.5}, "Si 3p": {"electrons_per_atom": 3.0, "centre_eV": -2.92, "lower_mark_eV": -4.8, "upper_mark_eV": -1.0}}, "states_at_the_fermi_level_per_eV_per_atom": 0.51, "mean_states_per_eV_per_atom_in_ranges_from_the_fermi_level": {"−1.5 to 0 eV": 1.04, "−0.3 to 0 eV": 0.54, "0 to 0.3 eV": 0.41, "0 to 1.5 eV": 0.35}, "shares_at_the_fermi_level_percent": {"Nb 4d": 45, "Hf 5d": 38, "Si 3p": 10, "the rest": 8}, "states_at_the_fermi_level_per_eV_per_atom_of_its_element": {"Hf 5d": 0.58, "Nb 4d": 0.69, "Si 3p": 0.16}}, "ground_state": {"method": "r²SCAN", "program": "our DFT code", "energy_above_hull_meV_per_atom": 0, "magnetic_order": "none"}, "notes_on_the_results": {"notes": ["Within 1.5 eV of the Fermi level the density of states, per eV and atom and averaged over about 0.1 eV, is highest (1.62) at −1.15 eV. It stays above half of that from −1.53 to −0.43 eV, which reaches beyond those 1.5 eV. Within 1.5 eV of the Fermi level it is lowest (0.19) at +0.50 eV."]}, "run_times": {"this_property": ["Our DFT code, r²SCAN single point with density of states (12 atoms, 250 k-points, 1,440-point k-mesh for the density of states): 41 s on 16 vCPUs (AMD EPYC)."]}}